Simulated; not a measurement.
{"formula": "BaCaMgSbP", "space_group": "Cmc2_1", "property": "point defect", "of": {"defect": "P vacancy"}, "method": {"name": "DD-RSH-CAM supercell at one k-point, with the atoms held where r²SCAN+rVV10 left them after a search in PBEsol, and corrected for its size", "program": "Our DFT code for the hybrid's energies, with VASP 6.6.1 for the search and the defect's orbitals, our DFT code for the band gap and the permittivities, and pydefect 0.10.1 for the correction", "known_error": "Seven anion vacancies' levels were 0.2 eV from measured ones on average. Those checks against measurement, and any on this hybrid's levels in the notes, took its energies from VASP, and weren't repeated with our DFT code's, which are used here."}, "notes": ["Charges from +3 to −3 were calculated, in a supercell of 50 atoms whose images lie 11.8 Å apart. There, at one mean-value k-point, away from Γ, VASP relaxed 18 defect structures with PBEsol, and then, with r²SCAN+rVV10, the best at each charge that the defect held. A relaxation stops, often at its first step in the second functional, once it is predicted to gain under 4 meV more in the first or 8 meV in the second, and that gain is counted. One that runs out of steps may have up to 50 meV left. The size correction (after Kumagai and Oba) uses a static permittivity of 13.8 to 16.6 by axis.", "The remaining notes are on the crystal's structure and ground state.", "Without spin–orbit coupling, a narrow gap in r²SCAN+rVV10 of a compound of Sb, Te, Hg or Tl can be too wide as well as too narrow."], "caution": "Some of these results are doubtful; see the notes after them.", "values": {"host_band_gap_eV": 1.42, "stable_charges": [2, 1, 0], "transition_levels": [{"charges": "+2/+1", "above_valence_band_eV": 0.26, "below_conduction_band_eV": 1.17}, {"charges": "+1/0", "above_valence_band_eV": 1.19, "below_conduction_band_eV": 0.23}]}, "structure": {"cell": {"a": 4.514, "b": 17.364, "c": 7.668}, "sites": [["Ba", "4a", 0, 0.2166, 0], ["Ca", "4a", 0, 0.0333, 0.3654], ["Mg", "4a", 0, 0.4073, 0.1951], ["Sb", "4a", 0, 0.4344, 0.5741], ["P", "4a", 0, 0.1574, 0.6087]], "relaxed_in": "r²SCAN+rVV10", "starting_structure": "a calculated one from the Open Quantum Materials Database"}, "ground_state": {"method": "r²SCAN+rVV10", "program": "our DFT code", "energy_above_hull_meV_per_atom": 21, "magnetic_order": "none"}, "notes_on_the_results": {"notes": ["VASP then ran DD-RSH-CAM on four of the defect's structures and on the perfect cell, with the atoms held. Those are the states that were stable in r²SCAN or might become so, and the hybrid hasn't tested any other charge. The valence-band top is the perfect cell's highest level, moved by r²SCAN's step from its k-point to the true top, and the gap of 1.4 eV is DD-RSH-CAM's by our DFT code. These values leave out spin–orbit coupling, which narrows the ground state's gap by 0.08 eV. DD-RSH-CAM's share of exact exchange falls from 100% at short range to 12% at long range, which is the inverse of the crystal's electronic permittivity, and is half way between at 0.4 Å. Our DFT code then ran each of VASP's DD-RSH-CAM supercells again, with its own PAW files, starting from VASP's spins, and sought no other spin. The hybrid's energies and forces, the potentials for its size corrections and the perfect cell's levels are all our DFT code's. VASP's runs give only the shapes and heights of the defect's orbitals, which decide whether a state counts, and the atoms' shares of the spin.", "As the Fermi level rises through the gap, the defect's charge goes from +2 to +1, then 0. (+2/+1) lies 0.26 eV above the valence-band top and 1.17 eV below the conduction-band bottom. (+1/0) lies 1.19 eV above the valence-band top and 0.23 eV below the conduction-band bottom. No negative state was found to be stable in the gap (though the crossing (0/−1) lies only 0.20 eV inside the conduction band).", "Counting from the valence-band top, the study from r²SCAN+rVV10's energies, in HSE06's gap of 1.3 eV, has (+2/+1) at 0.21 eV; (+1/0) at 1.06 eV. That puts (+2/+1) 1.09 eV and (+1/0) 0.23 eV below HSE06's conduction-band bottom.", "At a charge of +2, with one unpaired electron, its 2 nearest Mg (at first 2.61 Å away) move about 0.25 Å outwards, its nearest Ca (at first 2.85 Å away) moves about 0.25 Å outwards, and its nearest Ba (at first 3.17 Å away) moves about 0.1 Å outwards. At a charge of +1, its 2 nearest Mg (at first 2.61 Å away) move about 0.05 Å outwards, its nearest Ca (at first 2.85 Å away) moves about 0.1 Å outwards, and its nearest Ba (at first 3.17 Å away) moves by under 0.05 Å on average. At a charge of 0, with one unpaired electron and 64% of the atoms' spin on three Ba and two Mg, its 2 nearest Mg (at first 2.61 Å away) move by under 0.05 Å on average, its nearest Ca (at first 2.85 Å away) moves by under 0.05 Å on average, and its nearest Ba (at first 3.17 Å away) moves about 0.15 Å inwards.", "That near the valence-band top, and at so high a charge, (+2/+1) may not lie in the gap at all, given the error of the correction for the cell's size."]}, "run_times": {"this_property": ["Our DFT code, r²SCAN DFPT permittivity and Born charges with their ground state (10 atoms, 80 k-points, 270-point k-mesh for the density and further k-points of its own for the field's response): 75 s on 16 vCPUs (AMD EPYC).", "Our DFT code, RPA@r²SCAN dielectric matrix at one q-point with its ground state (10 atoms, 3 k-points, 1,254 empty bands, 150 eV screening cutoff): 55 s on 16 vCPUs (Intel Xeon).", "Our DFT code, DD-RSH-CAM single point (10 atoms, 48 k-points): 2.7 min on 16 vCPUs (Intel Xeon).", "Our DFT code, DD-RSH-CAM's screened stand-in single point with band energies (10 atoms, 48 k-points, bands at 1 k-point): 2.1 min on 16 vCPUs (Intel Xeon).", "Our DFT code, r²SCAN single point, 2 runs (10 atoms): 9 s (36 k-points) and 18 s (160 k-points) on 4 vCPUs (AMD EPYC).", "Our DFT code, r²SCAN single point with band energies, 2 runs (10 atoms, 36 k-points): 15 s (bands at 17 k-points) and 26 s (bands at 62 k-points) on 4 vCPUs (AMD EPYC).", "Our DFT code, HSE06 single point with band energies (10 atoms, 48 k-points, bands at 1 k-point): 1.9 min on 16 vCPUs (Intel Xeon).", "Our DFT code, r²SCAN single point with band energies (10 atoms, 80 k-points, bands at 4 k-points): 23 s on 4 vCPUs (Intel Xeon).", "Our DFT code, r²SCAN DFPT Γ-point phonons, permittivity and Born charges with their ground state (10 atoms, 80 k-points, 270-point k-mesh for the density and further k-points of its own for the field's response): 2.5 min on 16 vCPUs (Intel Xeon).", "pydefect, finite-size charge corrections, 31 runs: 1 to 4 s each on 4 vCPUs, summing to 73 s.", "Our DFT code, DD-RSH-CAM single point of a supercell, 5 runs (1 k-point): from 2.3 min (50 atoms) to 8.1 min (49 atoms, spin-polarised) on 4 vCPUs (Intel Xeon), summing to 22 min.", "Its runs, timed or not, include those on the perfect crystal, and the semilocal search for the defect's structures."]}}